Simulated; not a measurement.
{"formula": "KPbMnCl5", "space_group": "C2/c", "property": "orbital make-up of the electronic states", "method": {"name": "r²SCAN+U+rVV10 (U = 1.7 eV on Mn), with Löwdin's projections of the states", "program": "our DFT code", "known_error": "In our tests on eleven compounds of Cr to Ni, VASP's U, which acts on other orbitals than our DFT code's, gave the d states 1 to 9 points more of the valence edge, in one made the lowest empty state another band's, and moved the d states' centre up by up to 0.4 eV and the anion's p down by up to 0.6 in the five where those were compared, while another choice of orbitals often changes a share by 10 to 60% of itself."}, "notes": ["Our DFT code projects the states on free atoms' orbitals, made orthogonal by Löwdin's method, and our own script averages over energy, so counts and shares are approximate.", "A shell's centre is the mean energy of the middle 80% of its filled states, over all its element's atoms, and its marks are the means around their 10% and 90% points. Its count includes its share of the bonds, so a formally empty shell has one too.", "Energies are from the valence-band top, and states are counted down to −12 eV, or −17 for K 3p, Pb 6s, Pb 6p and Cl 3p. A shell may have gaps between its marks, so its centre is a mean and needn't be a level. Weight in a distant band can pull a mark far out, and the centre too.", "The U lowers the filled states of the shell that it acts on and raises the empty ones, so these figures depend on its size.", "The shares of the highest filled and the lowest empty state are means over any states that are degenerate with them. Those within 0.3 eV can differ, since a flatter band nearby can outweigh that state.", "The rest of the states lies in shells that aren't named, such as most elements' outer s, or in no orbital, as between the atoms. Most metals' empty p shells aren't projected on, so their neighbours' counts and shares take in part of that weight.", "These states are calculated without spin–orbit coupling, which would split Pb 6p.", "The remaining notes are on the crystal's structure and ground state.", "In our tests on five chlorides and bromides, the gap in r²SCAN with a U was up to 1.5 eV too narrow.", "With spin–orbit coupling a gap in r²SCAN+U+rVV10 is usually too narrow, so it needn't be nearer the real one than the gap without.", "r²SCAN+U+rVV10 can choose the wrong magnetic order, or give one to a crystal that really has none."], "structure": {"cell": {"a": 8.909, "b": 12.293, "c": 9.737, "beta": 112.25}, "sites": [["K", "4e", 0, 0.3575, 0.25], ["Pb", "4a", 0, 0, 0], ["Mn", "4e", 0, 0.6831, 0.25], ["Cl", "4e", 0, 0.1102, 0.25], ["Cl", "8f", 0.1368, 0.2064, 0.6364], ["Cl", "8f", 0.1657, 0.4327, 0.9455]], "relaxed_in": "r²SCAN+U+rVV10 (U = 1.7 eV on Mn)", "starting_structure": "a calculated one from the Alexandria database"}, "values": {"filled_shells": {"K 3p": {"electrons_per_atom": 6.0, "centre_eV": -12.09, "lower_mark_eV": -12.1, "upper_mark_eV": -12.1}, "Pb 6s": {"electrons_per_atom": 2.0, "centre_eV": -5.91, "lower_mark_eV": -7.8, "upper_mark_eV": -0.3}, "Pb 6p": {"electrons_per_atom": 1.2, "centre_eV": null, "lower_mark_eV": null, "upper_mark_eV": -1.8}, "Mn 3d": {"electrons_per_atom": 5.2, "centre_eV": -2.75, "lower_mark_eV": -3.9, "upper_mark_eV": -0.7}, "Cl 3p": {"electrons_per_atom": 5.6, "centre_eV": -2.06, "lower_mark_eV": -3.6, "upper_mark_eV": -0.8}}, "shares_within_0.3_eV_of_the_valence_band_top_percent": {"Cl 3p": 73, "Pb 6s": 18, "Mn 3d": 7, "Pb 6p": 1, "the rest": 1}, "shares_within_0.3_eV_of_the_conduction_band_bottom_percent": {"Pb 6p": 46, "Mn 3d": 32, "Cl 3p": 7, "the rest": 15}, "shares_of_the_highest_filled_state_percent": {"Cl 3p": 75, "Pb 6s": 21, "Mn 3d": 3, "the rest": 1}, "shares_of_the_lowest_empty_state_percent": {"Pb 6p": 48, "Mn 3d": 26, "Cl 3p": 7, "the rest": 19}}, "ground_state": {"method": "r²SCAN+U+rVV10", "program": "our DFT code", "energy_above_hull_meV_per_atom": 87, "magnetic_order": "antiferromagnetic"}, "notes_on_the_results": {"notes": ["Part of Pb 6p lies far down, among the s bands, which pull its lower mark down to −14.3 eV, and can pull its centre too, which comes out at −4.61 eV, so neither is given as a value.", "The highest energy at which K 3p holds most of the states is −12.05 eV, and the next band begins 4.85 eV above that."]}, "run_times": {"this_property": ["Our DFT code, r²SCAN+U+rVV10 single point with density of states (16 atoms, 48 k-points, 384-point k-mesh for the density of states, spin-polarised): 4.8 min on 16 vCPUs (Intel Xeon)."]}}